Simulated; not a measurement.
{"formula": "Mg4HfZn5", "space_group": "P4/mmm", "property": "plasma frequency and Fermi velocity", "method": {"name": "r²SCAN", "program": "The DFT code and BoltzTraP2 26.3.1", "known_error": "In our tests on 28 metals, its plasma frequencies missed the measured ones by 13% in the median and were mostly too high, most of all in the magnets Fe and FeSn, at 1.7 and 2.6 times the measured."}, "notes": ["BoltzTraP2 interpolated the bands from 5166 irreducible k-points. The sums over the Fermi surface are at 300 K, without spin–orbit coupling. The plasma frequency is Drude's, unscreened. All electrons are taken to have one mean free path λ, which isn't calculated. Correlations that make electrons heavier are left out."], "structure": {"cell": {"a": 3.202, "c": 16.885}, "sites": [["Mg", "2g", 0, 0, 0.2015], ["Mg", "2g", 0, 0, 0.4004], ["Hf", "1a", 0, 0, 0], ["Zn", "1d", 0.5, 0.5, 0.5], ["Zn", "2h", 0.5, 0.5, 0.1035], ["Zn", "2h", 0.5, 0.5, 0.3006]], "relaxed_in": "r²SCAN", "starting_structure": "a calculated one from the Alexandria database"}, "values": {"plasma_frequency_eV": 5.45, "rms_fermi_velocity_1e5_m_per_s": 8.14, "resistivity_times_mean_free_path_1e-16_ohm_m2": 14.4, "lowest_plasma_frequency_eV": 4.4, "highest_plasma_frequency_eV": 5.91, "resistivity_times_mean_free_path_along_best_axis_1e-16_ohm_m2": 12.8, "resistivity_times_mean_free_path_along_worst_axis_1e-16_ohm_m2": 19.1}, "ground_state": {"method": "r²SCAN", "program": "dft", "energy_above_hull_meV_per_atom": 58, "magnetic_order": "none"}, "notes_on_the_results": {"notes": ["The plasma frequency is 5.91 eV in the ab plane and 4.40 along c, with a root mean square of 5.45. On their own k-mesh, these sums have 0.30 states per eV and atom at the Fermi level.", "The resistivity times λ is 12.8 × 10⁻¹⁶ Ω m² in the ab plane and 19.1 along c, with a harmonic mean of 14.4."]}, "run_times": {"this_property": ["r²SCAN single point with band energies (10 atoms, 288 k-points, bands at 57 k-points): 12 s on 4 vCPUs (AMD EPYC).", "r²SCAN single point with band energies, 14 runs (10 atoms, 288 k-points): from 9 s (bands at 132 k-points) to 24 s (bands at 1,291 k-points) on 16 vCPUs, summing to 3.9 min.", "BoltzTraP2, band interpolation and Boltzmann transport, 5 runs (10 atoms, 8 bands): from 10 s (57 irreducible k-points) to 44 s (1,984 irreducible k-points) on 4 vCPUs (AMD EPYC), summing to 1.7 min.", "BoltzTraP2, band interpolation and Boltzmann transport (10 atoms, 8 bands, 5,166 irreducible k-points): 1.8 min on 32 vCPUs (AMD EPYC).", "Together these used 2.1 vCPU-hours."]}}